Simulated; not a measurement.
{"formula": "AgAlP2S6", "space_group": "Fdd2", "property": "doping limits", "method": {"name": "r²SCAN supercells of the charged native defects, at one k-point, corrected for their size, and set against HSE06's band edges", "program": "VASP 6.6.1, with our DFT code for the band edges and the permittivity, and pydefect 0.10.1 for the correction", "known_error": "Where two crystals' limits differed by 0.75 eV or more, the one with the lower value had reached the higher measured carrier density in 26 of 26 p-type pairs, mostly against three oxides, and 36 of 47 n-type ones, and in wide gaps the limits can be too hopeful by 0.7 eV or more."}, "notes": ["A limit is the Fermi level at which the first of these native defects costs nothing, and says nothing of whether a dopant dissolves or is shallow.", "The remaining notes are on the crystal's structure and ground state.", "r²SCAN puts Cu's and Ag's filled d levels too high, so such a compound's gap is typically 0.6 to 1.1 eV too narrow, and can close."], "caution": "The crystal's structure or ground state is in some doubt; see the notes after the results.", "values": {"host_band_gap_eV": 3.16, "p_type_limit_above_valence_band_eV": 0.54, "n_type_limit_below_conduction_band_eV": 1.68, "growth_for_these_limits": "the best for each doping"}, "structure": {"cell": {"a": 7.941, "b": 10.835, "c": 20.786}, "sites": [["Ag", "8a", 0, 0, 0], ["Al", "8a", 0, 0, 0.3304], ["P", "16b", 0.1132, 0.4408, 0.671], ["S", "16b", 0.0054, 0.2762, 0.8421], ["S", "16b", 0.0205, 0.2442, 0.5043], ["S", "16b", 0.0297, 0.265, 0.6643]], "relaxed_in": "r²SCAN", "starting_structure": "a guess, made by putting other elements into another crystal's structure, and relaxing or resizing it with learned potentials"}, "ground_state": {"method": "r²SCAN", "program": "our DFT code", "energy_above_hull_meV_per_atom": 0, "magnetic_order": "none"}, "notes_on_the_results": {"notes": ["The limits are from vacancies of Ag, Al, P and S; the vacancy of a whole P₂S₆ group; interstitial Ag, Al, P and S; the antisites Ag on Al, Ag on P, Ag on S, Al on Ag, Al on P, Al on S, P on Ag, P on Al, P on S, S on Ag, S on Al and S on P. Net charges are in brackets, with any spin. The elements' usual charges are no guide here, so each is taken with its electrons paired at growing charges of both signs, up to one that is too great for it, and beyond 4 only as far as its ions' full charges lead. Unpaired electrons are tried where one of those states has a level for them. A listed state needn't be the defect's stable one anywhere in the gap, and at a high charge may include carriers that the host traps beside it. A defect that rebuilds its bonds in a way that wasn't calculated may cost less, which would make a limit too hopeful. No group was calculated as an interstitial. The supercell has 60 atoms, and its images lie 10.8 Å apart. There, at one mean-value k-point, away from Γ, VASP relaxed 317 defect structures with PBEsol, and then, with r²SCAN, each defect's best at each charge that it held. A relaxation stops, often at its first step in the second functional, once it is predicted to gain under 4 meV more in the first or 8 meV in the second, and that gain is counted. One that runs out of steps may have up to 50 meV left. The size correction (after Kumagai and Oba) uses a static permittivity of 7.4 to 12.9 by axis.", "Aligned by the mean electrostatic potential, HSE06's valence-band top lies 0.50 eV below r²SCAN's, and its conduction-band bottom 0.20 eV above r²SCAN's, whose gap is 2.46 eV with the supercell's settings. The chemical potentials are bounded by the crystal's competing phases, calculated in our DFT code with r²SCAN at 0 K. Any lower form of its own formula is ignored.", "p-type limit: 0.54 eV, counted from the valence-band top into the gap. With the Fermi level there, interstitial Ag (+) costs nothing. This is in the growth that favours p-type doping most, with chemical potentials, counted from the elements at 0 K, of −0.45 eV for Ag, −3.11 eV for Al, −0.28 eV for P and −0.20 eV for S, in equilibrium with solid AlPS₄ from the Materials Project, solid P₄S₇ from the Materials Project and solid P₄S₉ from the Materials Project.", "In that growth, with the Fermi level at the valence-band top, the formation energies, in the order in which the donors would pin it, are −0.54 eV for interstitial Ag (+), −0.73 eV for Al on Ag (2+), −0.25 eV for P on Ag (2+), −0.18 eV for P on Al (2+), −0.24 eV for interstitial P (3+), 0.35 eV for interstitial Al (3+), 0.14 eV for P on Al (+, spin 1/2), 1.04 eV for the P₂S₆ vacancy (4+), 0.52 eV for the S vacancy (2+), 0.52 eV for interstitial P (2+, spin 1/2), 0.32 eV for Ag on S (+), 0.71 eV for Ag on P (2+), 1.10 eV for S on Ag (3+), 1.22 eV for Ag on P (3+, spin 1/2), 0.89 eV for S on Ag (2+, spin 1/2), 1.81 eV for the P₂S₆ vacancy (3+, spin 1/2), 1.88 eV for Ag on Al (3+, spin 1/2), 1.34 eV for Ag on Al (2+), 2.08 eV for Al on S (3+), 0.70 eV for interstitial S (+, spin 1/2), 0.71 eV for the S vacancy (+, spin 1/2), 1.43 eV for interstitial S (2+), 1.55 eV for interstitial Al (2+, spin 1/2), 0.85 eV for P on Ag (+, spin 1/2), 1.93 eV for the P vacancy (2+, spin 1/2), 1.94 eV for the P₂S₆ vacancy (2+), 0.97 eV for S on Ag (+), 1.03 eV for P on S (+), 1.05 eV for interstitial P (+), 1.10 eV for Ag on Al (+, spin 1/2), 3.72 eV for S on P (3+), 2.56 eV for Al on S (2+, spin 1/2), 2.63 eV for Al on P (2+), 1.32 eV for S on Al (+), 2.64 eV for S on P (2+, spin 1/2), 1.43 eV for Al on Ag (+, spin 1/2), 1.53 eV for S on P (+), 3.12 eV for the Al vacancy (2+, spin 3/2), 1.65 eV for Ag on P (+, spin 1/2), 1.67 eV for the P vacancy (+), 2.43 eV for Al on P (+, spin 1/2), 3.15 eV for interstitial Al (+), 3.38 eV for the Al vacancy (+, spin 2) and 3.58 eV for Al on S (+). Where a defect costs more at a greater charge, by these energies it never takes that charge with the Fermi level in the gap. For the P₂S₆ vacancy (+), a lower form of interstitial Al (+), a lower form of Al on S (3+) and Al on S (5+) there is only a rough estimate from PBEsol, by which each would pin the Fermi level later. Interstitial Ag (+) has 3 S at 2.47 to 2.78 Å and 1 Ag at 2.86 Å.", "n-type limit: 1.68 eV, counted from the conduction-band bottom into the gap. With the Fermi level there, the Ag vacancy (−) costs nothing. This is in the growth that favours n-type doping most, with chemical potentials, counted from the elements at 0 K, of −0.18 eV for Ag, −2.66 eV for Al, −0.03 eV for P and −0.40 eV for S, in equilibrium with solid Ag₂PS₃ from the Materials Project, solid Ag₃P₁₁ from the Materials Project and solid AgAlS₂ from the Materials Project.", "In that growth, with the Fermi level at the conduction-band bottom, the formation energies, in the order in which the acceptors would pin it, are −1.68 eV for the Ag vacancy (−), −2.27 eV for Ag on Al (2−), −2.93 eV for the Al vacancy (3−), −0.70 eV for Ag on Al (−, spin 1/2), −1.68 eV for S on Al (3−), −1.03 eV for Al on P (2−), −0.84 eV for the Al vacancy (2−, spin 1/2), −1.23 eV for P on Al (3−, spin 1/2), −1.51 eV for P on Al (4−), −0.34 eV for P on S (−), −0.61 eV for S on Al (2−, spin 1/2), −0.68 eV for P on S (3−), −0.41 eV for P on Al (2−), −0.16 eV for P on S (4−, spin 1/2), −0.13 eV for the P vacancy (4−, spin 1/2), −0.07 eV for the P vacancy (3−), −0.01 eV for the S vacancy (2−), −0.01 eV for S on P (5−), 0.02 eV for Ag on P (4−), 0.03 eV for the P vacancy (5−), 0.08 eV for S on P (4−, spin 1/2), 0.55 eV for P on Ag (3−, spin 1/2), 0.62 eV for S on P (3−), 0.64 eV for Ag on P (3−, spin 1/2), 1.15 eV for interstitial P (3−), 0.46 eV for P on Al (−, spin 1/2), 0.46 eV for S on Ag (−), 0.94 eV for the P vacancy (2−, spin 1/2), 0.95 eV for Ag on P (2−), 0.54 eV for interstitial P (−), 1.12 eV for P on Ag (2−), 1.19 eV for interstitial S (2−), 1.22 eV for interstitial P (2−, spin 1/2), 0.68 eV for the S vacancy (−, spin 1/2), 1.50 eV for S on P (2−, spin 1/2), 0.78 eV for S on Al (−), 0.90 eV for interstitial Ag (−), 0.96 eV for Al on P (−, spin 1/2), 1.37 eV for the P vacancy (−), 1.56 eV for P on Ag (−, spin 1/2), 4.74 eV for Al on S (3−), 1.67 eV for the Al vacancy (−, spin 1), 1.73 eV for interstitial S (−, spin 1/2), 1.82 eV for S on P (−), 1.88 eV for Ag on S (−), 4.60 eV for Al on S (2−, spin 1/2), 2.39 eV for Ag on P (−, spin 1/2), 3.63 eV for Al on Ag (−, spin 1/2), 3.72 eV for interstitial Al (−) and 4.20 eV for Al on S (−). Where a defect costs more at a greater charge, by these energies it never takes that charge with the Fermi level in the gap. For the S vacancy (4−), the P₂S₆ vacancy (2−), the P₂S₆ vacancy (4−), a lower form of interstitial Ag (−), interstitial Ag (3−), a lower form of interstitial Al (−), interstitial Al (3−), a lower form of interstitial S (2−), interstitial S (4−), Ag on Al (4−), Ag on S (3−), Al on P (4−), a lower form of Al on S (3−), a lower form of P on Ag (2−), P on Ag (4−), a lower form of P on S (3−), S on Ag (3−), S on Al (5−) and S on P (7−) there is only a rough estimate from PBEsol, by which each would pin the Fermi level later. Around the Ag vacancy (−), its 6 nearest S (at first 2.78 to 2.85 Å away) move about 0.05 Å outwards.", "HSE06 often falls short in a gap this wide. DD-RSH-CAM, a hybrid whose exact exchange follows the crystal's screening in r²SCAN, puts the band edges 3.9 eV apart, by our DFT code and without spin–orbit coupling. With its edges in place of HSE06's, the same defects would give a p-type limit of 0.96 eV and an n-type limit of 2.00 eV. In our tests on four oxides and nitrides, published n-type limits lay within about 0.2 eV of DD-RSH-CAM's, and three p-type ones between the two hybrids'.", "The Ag vacancy (+), the Al vacancy (3+), the P vacancy (3+), the S vacancy (4+), the S vacancy (3+), interstitial Ag (3+), interstitial Ag (2+), interstitial P (5+), interstitial P (4+), interstitial S (4+), interstitial S (3+), Ag on Al (4+), Ag on P (4+), Ag on S (3+), Ag on S (2+), Al on Ag (4+), Al on Ag (3+), Al on P (4+), Al on P (3+), P on Ag (4+), P on Ag (3+), P on Al (4+), P on Al (3+), P on S (3+), P on S (2+), S on Al (3+) and S on Al (2+) are left out, since each doesn't hold that charge here, and takes electrons from the valence band or from distant atoms. The Ag vacancy (3−), the Ag vacancy (2−), Al on Ag (2−) and P on S (2−) are left out, since each doesn't hold that charge here, and gives electrons to the conduction band or to distant atoms. Whether a defect holds a charge was tested only in PBEsol or r²SCAN, so a state that is left out might be held with the Fermi level between r²SCAN's band edge and HSE06's. A hole or an electron in a wide orbital that is made of a band's own states is taken to move with that band's edge from r²SCAN to HSE06. The formation energies above include that change, which is 1.49 eV for the Al vacancy (+, spin 2), 1.49 eV for the Al vacancy (2+, spin 3/2), 0.50 eV for the P vacancy (2+, spin 1/2), 0.99 eV for interstitial S (2+), 0.99 eV for Ag on Al (2+), 1.49 eV for Ag on Al (3+, spin 1/2), 0.50 eV for Ag on Al (+, spin 1/2), 0.50 eV for Ag on P (3+, spin 1/2), 0.99 eV for Al on P (2+), 0.50 eV for Al on P (+, spin 1/2), 0.99 eV for S on P (3+), 0.99 eV for the Al vacancy (−, spin 1) and 0.50 eV for the Al vacancy (2−, spin 1/2).", "The remaining notes are on the crystal's structure and ground state.", "Only estimates put some other structures of this formula higher, so one may still be lower. They rest on stored DFT results in our DFT code's r²SCAN+rVV10, shifted by a fit to the scale of our DFT code's r²SCAN. Only the shift depends on structures that a learned potential relaxed."]}, "run_times": {"this_property": ["Our DFT code, r²SCAN single point (20 atoms, 32 k-points): 20 s on 4 vCPUs (Intel Xeon).", "Our DFT code, HSE06 single point with band energies (20 atoms, 32 k-points, bands at 1 k-point): 3.0 min on 16 vCPUs (Intel Xeon).", "Our DFT code, r²SCAN single point with band energies (20 atoms, 63 k-points, bands at 4 k-points): 21 s on 4 vCPUs (Intel Xeon).", "Our DFT code, r²SCAN DFPT Γ-point phonons, permittivity and Born charges with their ground state (20 atoms, 32 k-points, further k-points of its own for the field's response): 69 s on 16 vCPUs (Intel Xeon).", "pydefect, finite-size charge corrections, 418 runs: 2 to 5 s each on 4 vCPUs, summing to 18 min.", "Our DFT code, r²SCAN DFPT permittivity and Born charges with their ground state (20 atoms, 32 k-points, further k-points of its own for the field's response): 85 s on 16 vCPUs (Intel Xeon).", "Our DFT code, RPA@r²SCAN dielectric matrix at one q-point with its ground state (20 atoms, 2 k-points, 1,865 empty bands, 150 eV screening cutoff): 2.3 min on 16 vCPUs (Intel Xeon).", "Our DFT code, DD-RSH-CAM single point (20 atoms, 32 k-points): 3.3 min on 16 vCPUs (Intel Xeon).", "Our DFT code, DD-RSH-CAM's screened stand-in single point with band energies (20 atoms, 32 k-points, bands at 1 k-point): 2.9 min on 16 vCPUs (Intel Xeon).", "Its runs, timed or not, include those on the perfect crystal, and any on an element, but not those behind its hull of competing phases."]}}